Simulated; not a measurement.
{"subject": "Segregation of B in place of Si to the coincidence interface of B20 CoSi(001) with O-terminated α-quartz SiO2(0001)", "series": ["Guests in place of Si at the coincidence interface of B20 CoSi(001) with O-terminated α-quartz SiO2(0001), in which the guest changes", "B in place of Si at the interfaces of CoSi (B20), in which the other material or the faces that meet changes"], "method": "Plane-wave PAW r²SCAN, at a cutoff of 540 eV, with no spin–orbit coupling, zero-point energy or entropy. The periodic cell has 281 sites and one guest for every 1.54 nm² of the interface, 8.8 Å from its images. Its size is fixed, and its second interface, whose atoms are held, is 11.4 Å away across the CoSi. The learned potential PET-MAD proposed forms at the interface from 100 starts. r²SCAN relaxed 7 of those forms, mostly the likeliest to be lowest. The perfect crystal, in a cell of 128 sites, was searched likewise. Throughout, the perfect crystal included, the guest replaces one Si atom. It may prefer another sort of site, which isn't compared here. A guest beside a vacancy wasn't tried, and a large one may lie lower there. Nor was it tried on the sites of the SiO2 or inside that, where it may lie lower. Relaxations ran to 0.015 eV/Å, looser than the program's default, on 3 k-points with a Gaussian smearing of 0.25 eV. Each energy is a single point on 18 k-points, at a smearing of 0.15 eV, with a search for lower electronic states, extrapolated to no smearing. In those the program solves a few k-points and interpolates to the rest, which isn't its default, and the search's trials take a coarser mesh. The other cells' meshes are about as dense. The other methods are such single points on r²SCAN's lowest structures, scaled to their own volume of CoSi: PBEsol (510 eV, lengths × 1.0007) and RPBE (510 eV, lengths × 1.0174). Neighbours are an element's atoms up to 1.25 times as far as its nearest. A segregation energy is a form's energy less that of the guest's lowest form in the perfect crystal, so a negative one means that the interface binds it. Whether the guest would dissolve or precipitate isn't tested.", "known_errors": "In our tests on 6 cases at interfaces, twice the area moved the lowest segregation energy by 0.04 eV on average (8% of the mean size, and at most 0.11 eV), and the change in the work of separation by 0.07 eV on average (8% of the mean size, and at most 0.18 eV). Harder searches on other potentials found a form over 0.05 eV lower, in the bulk or at the interface, in none of 20 random cases, and on the faces in 4 of 20. None of those tests had a compound wire or SiO2. ", "lab_check": "Too few measurements could be compared to pass or fail our segregation energies at interfaces. Against the only one, a loosely measured enthalpy at Al's interface with Al₂O₃, r²SCAN bound the guest too weakly, by 57% of the measured size.", "clean_interface": {"method": "r²SCAN", "surface_cells_of_wire_and_partner": [8, 7], "angle_between_their_shortest_lattice_vectors_deg": 0.0, "wire_strain_percent": 0, "partner_principal_strains_percent": [2.9, 1.8], "wire_thickness_A": 11.4, "partner_thickness_A": 11.0, "wire_atoms_in_a_full_layer": 32, "wire_atoms_added_at_the_interface": 2, "wires_outer_layers": [{"atoms": 34, "spacing_from_the_partners_first_layer_A": 1.99}], "pairs_across_the_interface": {"Co-O": {"shortest_A": 1.89, "within_2.3_A": {"pairs_per_nm2": 2.6, "mean_A": 2.13}}, "Co-Si": {"shortest_A": 3.05}, "Si-O": {"shortest_A": 1.63, "within_2.12_A": {"pairs_per_nm2": 9.1, "mean_A": 1.69}}, "Si-Si": {"shortest_A": 2.9}}, "work_of_separation_J_m2": 4.88, "parted_face": "The faces keep the interface's own arrangement or number of atoms, so they aren't both perfect.", "work_of_adhesion_against_a_perfect_face_J_m2": 4.32, "work_of_parting_one_layer_within_the_wire_J_m2": 3.19, "bonds_that_the_partners_bare_face_formed_A": {"O-O": [1.45, 1.45, 1.46, 1.61]}, "partner": "Every layer of it has distorted, by 0.24 to 0.76 Å.", "doubts": ["Some of these results are doubtful; see the notes after them."], "found_by": "learned potentials' searches over translations and the number of the wire's formula units, with the lowest forms relaxed in r²SCAN. The orientation and termination were chosen, and the interface was kept sharp.", "antisites": "The clean interface already has Si on a site of the crystal's Co (0.2 Å from the plane) and Co on a site of the crystal's Si (1.7 Å from the plane). Sites here are named by their atoms in the clean cell. So a guest or vacancy in such an atom's place is really on the other sublattice, and its binding includes that antisite's removal, while the other element in its place restores the crystal's order.", "notes_on_the_results": {"doubts": ["It has an electronic state 2.21 eV a cell below the one in which it was relaxed."]}}, "doubts": ["Some of these results are doubtful; see the notes after them."], "in_the_perfect_crystal": [{"form": "in place of Si", "r²SCAN": {"site_without_the_guest": {"neighbours": "7 Co at a mean 2.35 Å and 6 Si at a mean 2.71 Å", "Voronoi_volume_A3": 10.6}, "guest_to_neighbours_A": {"Co": [2.18, 2.18, 2.18, 2.25, 2.42, 2.42, 2.42], "Si": [2.66, 2.66, 2.66, 2.72, 2.72, 2.72]}, "guest_Voronoi_volume_A3": 9.9, "largest_move_of_the_host_A": 0.12, "guest_Bader_charge_e": -0.19, "guest_Hirshfeld_moment_muB": 0.0}, "PBEsol": {"guest_Hirshfeld_moment_muB": 0.0}, "RPBE": {"guest_Hirshfeld_moment_muB": 0.0}}], "at_the_interface": [{"form": "in place of Si, 3.3 Å from the plane", "such_places_per_nm2": 0.65, "r²SCAN": {"site_without_the_guest": {"neighbours": "7 Co at a mean 2.30 Å and 4 Si at a mean 2.60 Å", "Voronoi_volume_A3": 9.9}, "guest_to_neighbours_A": {"Co": [2.07, 2.08, 2.09, 2.21, 2.31, 2.34, 2.41], "Si": [2.23, 2.37, 2.48]}, "guest_Voronoi_volume_A3": 8.5, "largest_move_of_the_host_A": 0.45, "guest_Bader_charge_e": -0.4, "guest_Hirshfeld_moment_muB": 0.04, "segregation_energy_eV": -1.26}, "PBEsol": {"guest_Hirshfeld_moment_muB": 0.01}, "RPBE": {"guest_Hirshfeld_moment_muB": 0.02}}, {"form": "in place of Si, 0.6 Å from the plane", "such_places_per_nm2": 0.65, "r²SCAN": {"site_without_the_guest": {"neighbours": "1 O at a mean 1.65 Å and 5 Co at a mean 2.37 Å", "Voronoi_volume_A3": 10.9}, "guest_off_that_site_A": 0.53, "guest_to_neighbours_A": {"O": [1.42]}, "guest_Voronoi_volume_A3": 9.3, "largest_move_of_the_host_A": 0.86, "guest_Bader_charge_e": 0.39, "guest_Hirshfeld_moment_muB": 0.04, "segregation_energy_eV": -0.93}}, {"form": "in place of Si, 0.3 Å from the plane, towards the SiO2", "such_places_per_nm2": 0.65, "r²SCAN": {"site_without_the_guest": {"neighbours": "2 O at a mean 1.69 Å and 2 Co at a mean 2.23 Å", "Voronoi_volume_A3": 11.4}, "guest_off_that_site_A": 0.62, "guest_to_neighbours_A": {"O": [1.37, 1.46]}, "guest_Voronoi_volume_A3": 10.3, "largest_move_of_the_host_A": 0.32, "guest_Bader_charge_e": 1.51, "guest_Hirshfeld_moment_muB": 0.0, "segregation_energy_eV": -0.73}}, {"form": "in place of Si, 0.2 Å from the plane, towards the SiO2", "such_places_per_nm2": 0.65, "r²SCAN": {"site_without_the_guest": {"neighbours": "2 O at a mean 1.66 Å and 2 Co at a mean 2.21 Å", "Voronoi_volume_A3": 12.3}, "guest_to_neighbours_A": {"O": [1.41, 1.43]}, "guest_Voronoi_volume_A3": 10.0, "largest_move_of_the_host_A": 0.38, "guest_Bader_charge_e": 1.42, "guest_Hirshfeld_moment_muB": 0.05, "segregation_energy_eV": -0.72}}, {"form": "in place of Si, 3.2 Å from the plane (the tightest site)", "such_places_per_nm2": 0.65, "r²SCAN": {"site_without_the_guest": {"neighbours": "8 Co at a mean 2.32 Å and 3 Si at a mean 2.66 Å", "Voronoi_volume_A3": 9.9}, "guest_off_that_site_A": 0.32, "guest_to_neighbours_A": {"Co": [1.94, 2.02, 2.13, 2.18, 2.21, 2.26], "Si": [2.4, 2.65, 2.77]}, "guest_Voronoi_volume_A3": 8.7, "largest_move_of_the_host_A": 0.44, "guest_Bader_charge_e": -0.25, "guest_Hirshfeld_moment_muB": 0.04, "segregation_energy_eV": -0.71}}, {"form": "in place of Si, 0.2 Å from the plane, towards the SiO2", "such_places_per_nm2": 0.65, "r²SCAN": {"site_without_the_guest": {"neighbours": "2 O at a mean 1.66 Å and 3 Co at a mean 2.32 Å", "Voronoi_volume_A3": 11.7}, "guest_off_that_site_A": 0.33, "guest_to_neighbours_A": {"O": [1.38, 1.41]}, "guest_Voronoi_volume_A3": 10.4, "largest_move_of_the_host_A": 0.6, "guest_Bader_charge_e": 1.45, "guest_Hirshfeld_moment_muB": 0.04, "segregation_energy_eV": -0.7}}, {"form": "in place of Si, 1.5 Å from the plane (the roomiest site)", "such_places_per_nm2": 0.65, "r²SCAN": {"site_without_the_guest": {"neighbours": "4 Co at a mean 2.31 Å and 3 Si at a mean 2.68 Å", "Voronoi_volume_A3": 15.7}, "guest_off_that_site_A": 0.58, "guest_to_neighbours_A": {"Co": [1.96, 2.04, 2.07, 2.36], "Si": [2.24, 2.27, 2.62]}, "guest_Voronoi_volume_A3": 11.4, "largest_move_of_the_host_A": 0.94, "guest_Bader_charge_e": -0.41, "guest_Hirshfeld_moment_muB": 0.05, "segregation_energy_eV": -0.58}}], "lowest_form": {"segregation_energy_eV": {"r²SCAN": -1.26, "PBEsol": -1.01, "RPBE": -1.01}, "agreement": "The methods agree on the sign. In r²SCAN, PBEsol and RPBE the interface binds the guest. They span 0.25 eV, or 20% of the largest."}, "cohesion": {"method": "The cell is parted between its two materials by 13 Å of vacuum, with a dipole correction, and relaxed. The change in the work of separation is the guest's energy on the faces less that in its lowest form at the interface (Rice and Wang's measure), so a positive one strengthens it and a negative one embrittles it. This is ideal brittle parting, with no plasticity, and it matters only as far as the guest gathers there. r²SCAN relaxed 4 of the potential's forms on the faces. The two materials stay joined at the cell's second interface.", "lab_check": "This sort missed its lab check, of the sign of a guest's effect on adhesion. With the guest in the lowest form that counted on either face, r²SCAN (in some cases r²SCAN+rVV10) had the right sign in 12 of 13 cases where it lowers a measured adhesion, and in 6 of 11 where it raises one (3 of 11 before we found values on oxides' faces unsound, and stopped counting them). With the guest kept on the wire's face those were 9 of 13 and 9 of 11. Most of the measurements are loose, and a bare face can be far more reactive than a real one.", "doubts": ["The bare oxygen-rich face is far more reactive than a real one, and the lowest way of pairing its oxygens wasn't searched for.", "Some of these results are doubtful; see the notes after them."], "with_the_guest_on_the_face_of_the_wire": {"form": "0.5 Å beneath the outermost plane of the face of CoSi, though open to the vacuum, with one Si site left empty 2.5 Å away", "r²SCAN": {"site_without_the_guest": {"neighbours": "3 Co at a mean 2.35 Å and 2 Si at a mean 2.67 Å"}, "guest_off_that_site_A": 2.52, "guest_to_neighbours_A": {"Co": [1.93, 2.1, 2.11], "Si": [2.0, 2.1]}, "largest_move_of_the_host_A": 1.29, "guest_Bader_charge_e": -1.04, "guest_Hirshfeld_moment_muB": 0.06, "change_in_work_function_eV": -0.06}, "PBEsol": {"guest_Hirshfeld_moment_muB": 0.01}, "RPBE": {"guest_Hirshfeld_moment_muB": 0.02}}, "with_the_guest_on_the_face_of_the_other_material": "No value is given. That parting may be the easier one.", "notes_on_the_results": {"doubts": ["A form that counts on the faces moves three or more of the host's atoms by over 0.6 Å in this narrow cell, so its energy may depend on the coverage. ", "In r²SCAN, PBEsol and RPBE, on the faces, the cell without the guest is magnetic, and the guest can change its moments.", "The clean CoSi parts more easily within itself, so this isn't where the joint would break, and its own atoms may also gain by staying on the other face.", "So its faces are metastable, and the value of a guest that disturbs them is unsure by up to about 1.7 eV."]}}, "structure": {"about": "The lowest form at the interface, relaxed in r²SCAN, in Å, from the guest outwards. The interface is normal to z.", "cell": [[8.764, 0.0, 0.0], [-4.382, 17.529, 0.0], [0.449, 0.479, 22.386]], "atoms": "B 0.00 0.00 0.00; Co -0.06 1.04 -1.79; Co 0.76 -1.92 0.23; Co 1.05 -0.03 1.81; Co 2.14 0.15 -0.53; Si -1.02 1.12 1.64; Co -2.23 0.20 -0.57; Co -1.37 -1.13 1.52; Si 0.79 -1.15 -1.91; Co 0.81 2.22 0.46; Si -1.38 -1.98 -0.59; Si -1.41 2.44 -0.57; Co -1.34 -1.09 -2.82; Si 0.27 -2.16 2.61; Si 2.16 1.03 -2.68; Si 2.99 -2.06 -0.31; Si -2.19 1.04 -2.73; Si 0.78 3.19 -1.91; Co 3.05 1.48 1.71; Co -0.06 -3.31 -1.92; Si 2.98 2.43 -0.43; Co -3.23 0.76 2.07; Co -1.37 3.37 1.49; Co 3.37 -1.07 1.81; Co -3.49 -2.05 0.24; Si -0.02 0.21 -4.10; Si 0.08 -4.11 0.28; Si 0.54 3.11 2.72; Si -3.56 -1.15 -1.91; Co 2.02 -3.33 1.74; Co 3.07 -1.10 -2.77; Co -3.55 2.42 0.29; Si -2.19 -3.39 1.70; Si -4.40 0.18 0.22; Co -1.32 3.28 -2.82; Si -3.30 -1.50 2.77; Si 0.08 4.59 0.31; O 1.50 0.31 4.34; Si 2.95 0.21 3.56; Co 0.89 -2.05 -4.07; Co 0.89 2.35 -4.04; Co 2.15 -4.29 -0.66; Si 2.17 -3.36 -2.77; Co -2.30 -4.24 -0.65; Si -2.19 -3.36 -2.76; O 0.02 -2.43 4.22; Co 2.53 3.76 1.87; O 0.23 2.54 4.25; Co -4.47 1.11 -1.86; Co 2.12 4.50 -0.69; Co -2.29 4.56 -0.65; Si -3.57 3.24 -1.94; Co 3.07 3.28 -2.83; Co 2.12 0.19 -4.90; Co -2.28 0.18 -4.95; Si -1.40 -2.01 -4.99; Si 0.86 1.47 5.30; O -3.04 -1.60 4.40; Co 4.27 -3.28 -1.88; Si -1.39 2.43 -4.97; Si -3.97 3.29 2.45; Co -3.53 -2.04 -4.04; Co -0.05 5.43 -1.91; Co -1.30 -5.46 1.42; Co -3.50 2.35 -4.05; Si 0.82 -5.41 2.27; Si -0.03 -4.17 -4.22; Co 4.32 -3.40 2.26; Si 0.79 -5.54 -1.99; Co -0.05 5.48 2.46; Si -4.40 0.21 -4.13; Si 4.34 -4.22 0.22; Si 2.99 -1.96 -4.96; Si -2.36 5.41 1.76; Si -0.02 4.59 -4.20; O -3.55 3.18 4.06; O 3.95 0.28 4.85; Co -0.05 1.09 -6.17; Si 3.01 2.40 -4.95; O -0.15 0.72 6.30; Si 0.75 -3.37 5.32; Co -1.34 -5.51 -2.85; Si -4.45 4.57 0.19; Si 0.83 -1.06 -6.32; Si -2.18 5.41 -2.80; Si 2.17 5.41 -2.80; Co 0.88 -6.42 0.20; Si 2.97 -4.47 3.68; O 1.49 -4.55 4.47; Co 3.08 -5.57 1.62; Si -1.39 -6.39 -0.63; Si -3.76 -0.73 5.55; Co 0.87 6.72 0.21; O -2.68 0.18 6.29; Si 2.69 5.14 3.64; O 1.81 -2.48 6.14; O 1.95 2.27 6.18; Co -2.26 -4.19 -4.96; Co 3.05 -5.47 -2.86; Si -1.37 6.75 -0.62; Co 2.10 -4.24 -5.09; Si 3.02 -6.40 -0.59; Si 0.82 3.15 -6.32; Co 2.13 4.58 -5.00; Co -1.33 -0.97 -6.96; Co 0.04 -3.24 -6.39; Co -2.23 4.57 -5.06; O 1.23 5.80 4.21; Si -1.35 0.12 7.18; Co -4.46 5.48 -1.96; Si 4.36 -4.18 -4.17; Si -3.55 -1.21 -6.43; O -0.23 -4.14 6.32; Si -4.38 4.59 -4.19; Co -4.63 5.67 2.09; Co -3.48 6.79 0.20; Si 2.24 1.14 -7.24; Si -2.21 1.15 -7.25; Co 0.90 -6.41 -4.12; Co -4.40 1.10 -6.19; Co 3.03 -0.99 -7.03; Si -3.94 4.02 5.39; Si 5.18 -5.56 -1.97; Si 0.81 7.59 -1.99; Co 0.01 -7.53 2.38; O -1.08 -1.39 7.70; Co -1.34 7.63 1.54; Co 0.88 6.72 -4.14; Co -0.05 -7.70 -1.97; O 3.83 -4.80 5.05; Co -1.33 3.32 -7.14; Si 5.35 -5.46 2.41; Si -3.54 3.22 -6.48; O 4.28 -1.71 6.61; Si 0.98 7.73 2.18; Si -2.13 -7.70 1.60; O -2.72 4.98 5.87; Si 2.94 -2.28 7.27; Si 2.15 -7.71 1.70; Co 4.23 -3.31 -6.22; Si -1.41 -6.37 -5.01; Si 2.13 -3.07 -7.35; Co -1.31 7.64 -2.87; Co 5.23 -6.45 0.31; Co 3.04 3.33 -6.98; Si 3.08 2.56 7.29; O -0.13 5.35 6.42; Co 0.01 5.45 -6.37; O -2.57 -5.26 6.07; O -4.30 3.02 6.60; Si 2.19 -7.75 -2.81; Si 0.02 -8.53 0.19; Si 0.83 -5.54 -6.44; Si -2.20 -7.76 -2.81; Si 0.61 6.49 5.57; Si -1.35 6.81 -5.07; Co -3.47 6.72 -4.12; Si -3.56 7.61 -2.00; Si 3.02 -6.35 -5.05; O -1.54 3.59 7.74; Si -1.40 -2.88 -8.07; O -1.61 1.03 8.48; Si -1.40 -4.90 7.10; O 2.40 -1.22 8.38; O -5.31 4.86 5.07; Si -1.60 5.04 7.05; O -0.32 -7.73 4.26; Si -3.55 7.74 2.44; O 3.41 1.20 8.09; Si -5.74 6.74 -0.54; Co 2.16 -8.62 -0.66; Co -1.31 -5.31 -7.03; Si -1.16 8.13 3.68; Co 4.32 -7.70 -1.94; O -0.51 7.54 5.05; O -1.14 -1.45 -8.96; O 2.24 -1.81 -8.73; O 2.04 1.25 -8.89; O 5.36 -6.45 3.82; O -2.54 0.82 -8.85; Co 5.26 -6.42 -4.11; Co 4.30 -7.82 2.48; O -1.92 -3.88 8.24; Si -1.56 -2.42 8.86; O 3.29 -3.69 7.96; Si 4.95 -5.92 5.33; Co -4.39 5.47 -6.24; O -2.85 7.96 4.16; O 2.56 3.73 8.29; Si 1.91 5.12 -7.70; Si -2.17 5.59 -7.30; Si -1.67 2.56 8.97; Si -0.01 -8.56 -4.22; Si 2.81 0.15 9.15; O -1.18 3.21 -8.99; Si 4.36 -8.57 0.20; Co -5.65 7.73 1.50; Co 3.08 -5.52 -7.38; O 1.75 7.28 6.35; O 1.79 -7.67 5.93; Si 5.21 -5.46 -6.40; Co -0.07 -7.68 -6.31; O 1.49 0.80 9.80; Co -5.69 7.63 -2.90; O 2.52 -4.16 -8.70; Si 0.79 7.61 -6.40; O 2.11 3.93 -8.93; Si -1.83 -0.23 -9.84; Si 0.64 -8.53 5.20; O -0.87 -6.26 7.79; O -2.28 -3.71 -9.18; Co 2.14 -8.59 -5.03; O -2.92 -1.91 9.57; Co -2.26 -8.61 -5.04; Si -5.78 6.78 -5.07; O -0.36 -2.58 9.94; O -0.37 2.77 9.90; Si 2.29 2.56 -9.81; O -1.93 6.19 8.12; O 4.35 -7.12 6.23; O 2.56 -6.23 7.98; Si 4.37 -8.55 -4.20; Si 2.82 -4.92 8.88; O -3.08 2.74 9.75; Si 2.55 -2.95 -9.85; Si -3.54 7.61 -6.51; Si 2.96 -7.46 7.02; O -0.62 0.44 -10.64; Si 2.11 -7.66 -7.17; Co -1.34 7.82 -7.20; O 1.44 -4.51 9.61; O -2.54 5.48 -8.90; Si 2.94 5.11 9.04; Co 4.41 -7.60 -6.31; Co 6.51 -8.63 -0.67; Si -2.19 -7.50 -7.56; O -1.80 -6.26 -8.74; Si 0.66 1.84 10.73; Si -1.72 4.44 -9.85; O 3.95 -0.18 10.25; O -4.46 8.01 6.26; O -2.97 -0.81 -10.81; Si 0.70 -3.56 10.68; Si -1.96 -5.13 -9.90; O 1.24 2.44 -11.02; O -5.27 6.20 7.97; O 1.63 5.72 9.76; O 2.39 -7.00 -8.72; O 1.35 -3.15 -10.91; Si -3.65 -1.16 10.79; Si -1.33 -7.34 8.92; O 3.94 -2.73 -10.63; O -0.45 5.17 -10.56; O -0.54 -4.99 -10.67; Si -1.61 7.57 8.92; O -1.21 8.73 7.87; O -4.96 2.57 -10.41; Si -5.68 7.56 7.21; O 3.97 -5.22 9.96; Co -5.73 7.75 -7.20; Si -3.65 3.81 10.83; O -2.81 4.09 -11.00; O -4.64 4.86 10.11; O -1.24 8.02 -9.09; O -6.17 6.39 -8.60; O -0.36 7.42 9.92; O -0.17 -7.48 10.02; O -2.25 -8.70 -8.81; O -3.15 -5.47 -10.91; Si 0.73 6.59 10.78; O -2.96 7.96 9.72; O 1.25 7.17 -10.82; Si 2.82 -8.16 -9.85; O 6.05 -6.83 9.58; Si 5.15 -6.05 10.67; O -6.00 8.75 8.25; O 1.55 -8.22 -10.87; O 4.08 -7.59 -10.68; Si 0.80 -8.53 10.79; Si -6.36 7.54 -9.78; O -4.95 7.71 -10.53"}, "notes_on_the_results": {"doubts": ["r²SCAN gives CoSi moments here that are probably that functional's error, and which have moved its values at such interfaces by up to about 30%. So the other methods are the better guide.", "In r²SCAN, PBEsol and RPBE, at the interface, the cell without the guest is magnetic, which may be an artefact."]}, "run_times": ["relaxations with the learned potential PET-MAD, which propose the guest's sites, 3 runs (128 to 281 atoms): 106 to 3,549 s each on 16 vCPUs (AMD EPYC).", "r²SCAN relaxation, 2 runs (128 atoms): 108 to 222 s each on 8 vCPUs (AMD EPYC).", "r²SCAN single point, with a search for lower electronic states, in the DFT code, 16 runs (128 to 281 atoms): 33 to 675 s each on one H200.", "r²SCAN single point, with a search for lower electronic states, in the DFT code (128 atoms): 2,012 s on 16 vCPUs (AMD EPYC).", "PBEsol stresses of the perfect crystal, for its lattice, in the DFT code (8 atoms): 11 s on 16 vCPUs (AMD EPYC).", "PBEsol single point, with a search for lower electronic states, in the DFT code (128 atoms): 284 s on 16 vCPUs (AMD EPYC).", "PBEsol single point, with a search for lower electronic states, in the DFT code, 5 runs (128 to 281 atoms): 22 to 237 s each on one H200.", "RPBE stresses of the perfect crystal, for its lattice, in the DFT code (8 atoms): 11 s on 16 vCPUs (AMD EPYC).", "RPBE single point, with a search for lower electronic states, in the DFT code (128 atoms): 330 s on 16 vCPUs (AMD EPYC).", "RPBE single point, with a search for lower electronic states, in the DFT code (128 atoms): 27 s on one H100.", "r²SCAN relaxation, 22 runs (281 atoms): 19 to 144 s each on one H200.", "r²SCAN relaxation, 4 runs (281 atoms): 684 to 3,944 s each on 16 vCPUs (AMD EPYC, Intel Xeon).", "r²SCAN relaxation, in which at least one calculation stopped for want of memory: 3,009 s on 16 vCPUs (AMD EPYC).", "r²SCAN single point, with a search for lower electronic states, in the DFT code, 4 runs (281 atoms): 81 to 97 s each on one H100.", "r²SCAN relaxation, 2 runs (281 atoms): 58 to 65 s each on one H100.", "PBEsol single point, with a search for lower electronic states, in the DFT code (281 atoms): 80 s on one H100.", "RPBE single point, with a search for lower electronic states, in the DFT code, 5 runs (281 atoms): 35 to 556 s each on one H200."]}